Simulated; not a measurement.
{"formula": "Ac2MgH8", "space_group": "Imm2", "property": "Bader charges", "method": {"name": "r²SCAN, with Bader's analysis of the density", "program": "our DFT code", "known_error": "In our tests on over 100 crystals, our DFT code's and VASP's mean charges of an element differed by 0.01 e in the median, and by about 0.3 e at most, in perchlorates, where our DFT code's match a calculation with all the electrons."}, "notes": ["Sites are numbered by element in the order of the structure's list, and are given only where an element's atoms differ by 0.05 e or more.", "A Bader charge is not an oxidation state: in a salt it's usually smaller, and in an alloy it also counts how the atoms share the space.", "Our own script averages the atoms' charges, and gives any maximum of the density on a bond between two like atoms of a non-metal or metalloid to those atoms.", "The values leave out spin–orbit coupling.", "The remaining notes are on the crystal's structure and ground state.", "The gap in r²SCAN is typically 20 to 30% too narrow, by our tests."], "structure": {"cell": {"a": 5.232, "b": 11.904, "c": 4.242}, "sites": [["Ac", "4d", 0, 0.3281, 0], ["Mg", "2a", 0, 0, 0.1136], ["H", "4c", 0.2501, 0, 0.4703], ["H", "4d", 0, 0.2055, 0.4965], ["H", "8e", 0.2416, 0.1293, 0.0026]], "relaxed_in": "r²SCAN", "starting_structure": "a calculated one from the Alexandria database"}, "values": {"mean_charges_e": {"Ac": 1.99, "Mg": 1.69, "H": -0.71}, "charges_of_unlike_sites_e": {"H1": -0.72, "H2": -0.66, "H3": -0.73}, "mean_basin_volumes_Å3": {"Ac": 22.8, "Mg": 6.3, "H": 10.0}}, "ground_state": {"method": "r²SCAN", "program": "our DFT code", "energy_above_hull_meV_per_atom": 32, "magnetic_order": "none"}, "run_times": {"this_property": ["Our DFT code, r²SCAN single point with Bader charges (11 atoms, 320 k-points): 19 s on 4 vCPUs (Intel Xeon)."]}}